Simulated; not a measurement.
{"fragment": "TiI2", "formula": "TiI2", "face": "C49-TiSi₂(021)", "about": "Part of a network of reactions for the thermal atomic layer deposition of TiSi2 on itself. The slab was cut from the crystal at rev-vdW-DF2's lattice (a = 3.537, b = 13.585, c = 3.572 Å), and is 8.6 Å thick, with its lowest 56% of atoms held and Si outermost. In rev-vdW-DF2 it had the lowest surface energy, by only 0.1%, of 34 endings of 9 low-index faces that aren't polar, each in its smallest cell, at chemical potentials midway between those of the film's equilibria with its two neighbouring solids. In rev-vdW-DF2's tests of this slab with Cl, CO and an adatom, a finer k-mesh than the energies' moved an energy of adsorption by up to 0.010 eV (0.7%), a wider cell (where the site was the same) by 0.01 eV (0.8%), and more held layers by 0.04 eV (3.3%), where the percentages are of those energies' mean size. By rev-vdW-DF2's static energies this ending would take up more Si even at the film's Si-poor limit, so a lone fragment here binds to a face that would probably be partly covered. The solid TiSi2 of a cycle's reactions is the usual form, against which this one's static energy is -0.015 eV an atom in rev-vdW-DF2. The film is taken to be this form of the crystal, though it may grow in another, or be amorphous.", "method": "Plane-wave PAW DFT. rev-vdW-DF2 made the structures and vibrations, from starts that learned potentials proposed, and r²SCAN+rVV10, optB88-vdW and RPBE are single points on those structures. optB88-vdW is close kin to rev-vdW-DF2, so their agreement shows little, and RPBE has no dispersion, so it binds large fragments too weakly. A star marks what is adsorbed. Each fragment is alone in its cell on a clean face, where a film that grows is crowded and rough. Energies are electronic, with no zero-point energy unless they say so. The slab is Ti30Si60, with its lowest 50 atoms held, in a cell of 1.36 nm² by 25 Å, with a dipole correction. Its k-mesh is 2×2 shifted for structures and 3×3 for energies, which are extrapolated from a Gaussian smearing of 0.2 eV. Each energy had a search for lower electronic states. rev-vdW-DF2's also tested for a magnet, and the other methods have spin only where it found one. Free molecules and solids were relaxed in rev-vdW-DF2 too, in cells and meshes of their own, and each method has one cutoff for them and the slab. Atoms count as bonded within 1.22 times the sum of their covalent radii plus 0.1 Å, and hollows of different stacking aren't told apart. Wavenumbers are with the slab held still, so by the reduced mass the stretch of a bond to one of its atoms is too low, by up to about half where that atom is much the lighter.", "search": "The learned potential PET-MAD relaxed 112 starts, which were made by docking it at random sites. It then tried 64 changes to the lowest. Another learned potential relaxed 144 more starts. DFT relaxed 5 of the proposed structures.", "known_errors": ["Against 9 binding energies of H, O and small molecules on Ru, Rh and Ir, derived from measurements, the mean absolute error was 0.33 eV (29% of the mean size) in rev-vdW-DF2, 0.49 (43%) in r²SCAN+rVV10, 0.33 (29%) in optB88-vdW and 0.29 (25%) in RPBE. In rev-vdW-DF2, all of them were too strong. RPBE's error is mostly that of NH₃ and two alkanes, which it binds too weakly or not at all. In rev-vdW-DF2, 7 differences between them of over 0.2 eV (0.61 on average) were 25% off, and 100% had the right sign. So rev-vdW-DF2 missed our pass mark (0.2 eV and 25%, with differences under 50% off and 85% right in sign). Trends between faces are barely tested. No measured case had a halogen, a precursor or a large ligand, or was on Mo or a compound.", "In all 26 whole reactions that were checked against tabulated enthalpies (of metal halides, carbonyls and RuO₄), all four methods put the way from the gaseous precursor to the film too far uphill, by a mean 1.6 to 1.9 eV a molecule (47% to 57% of the mean size). Their spread doesn't show this error, and how it's shared among the steps is unknown.", "A random 75 early fragments were searched again, about three times as hard and from another seed. In rev-vdW-DF2 that found a state over 0.1 eV lower (3% of a mean formation energy) in 6 of them, by at most 0.8 eV. The larger ones among them had had about 50 to 65 starts on PET-MAD, where later ones have 112."], "first_starts_that_became_something_else_on_PET-MAD": {"TiI* + I*": 9}, "formation_energy_eV": {"reaction": "Ti(solid) + 2 HI(g) → TiI2* + H2(g)", "rev-vdW-DF2": -4.17, "r²SCAN+rVV10": -4.38, "optB88-vdW": -4.21, "RPBE": -3.33, "range": "1.05 eV, 26% of their mean size (0.21 eV without RPBE)", "signs": "agree"}, "in_rev-vdW-DF2": {"bonded": "Ti to 4 Si and 2 Ti; I to 1 Ti; I to 1 Si", "bonds_to_the_slab_Å": {"Ti1–Si(s)": [2.5, 2.5, 2.61, 2.97], "Ti1–Ti(s)": [2.93, 2.93], "I2–Ti(s)": [3.11], "I3–Si(s)": [3.06]}, "own_bonds_Å": {"Ti1–I2": 2.85, "Ti1–I3": 2.7}, "bader_charge_e": 0.32, "bader_charges_e": {"Ti1": 1.18, "I2": -0.41, "I3": -0.45}, "work_function_eV": {"clean": 4.95, "with_it": 5.06}, "d_band_centre_of_the_bonded_atoms_when_clean_eV": 1.01, "largest_move_of_a_slab_atom_Å": 0.23, "wavenumbers_cm-1": "19 28 58 64 84 95 179 227 266", "poses_and_their_eV_above_it_on_the_structures_mesh": [["Ti to 4 Si and 2 Ti; I to 1 Ti; I to 1 Si", 0.0], ["Ti to 4 Si and 2 Ti; I to 1 Si; I to 1 Ti", 0.0], ["Ti to 3 Si and 3 Ti; I to 1 Ti", 0.07]], "structure_Å": "Ti1 0.00 0.00 0.69; I2 -1.68 -1.93 1.94; I3 1.06 1.22 2.85; Si(s) -0.24 -0.28 -1.89; Ti(s) -0.43 2.28 -1.11; Ti(s) 2.31 -0.10 -1.11; Si(s) -2.25 0.43 -0.31; Si(s) 0.75 -2.17 -0.31; Si(s) 1.90 2.19 0.08; Ti(s) -1.94 -2.23 -1.14"}, "run_times": ["a search for a fragment's poses with the learned potential PET-MAD (93 atoms): 343 s on 16 vCPUs (AMD EPYC).", "relaxations with a learned potential, and not DFT (93 atoms): 25 s on one shared H100.", "rev-vdW-DF2 relaxation of a slab, 6 runs (90 to 93 atoms): 52 to 1,257 s each on 16 vCPUs (AMD EPYC, Intel Xeon).", "rev-vdW-DF2 single point on a slab, with a search for lower electronic states, 4 runs (90 to 93 atoms): 31 to 650 s each on 16 vCPUs (AMD EPYC, Intel Xeon).", "r²SCAN+rVV10 single point on a slab, with a search for lower electronic states, 2 runs (90 to 93 atoms): 119 to 148 s each on 16 vCPUs (AMD EPYC).", "optB88-vdW single point on a slab, with a search for lower electronic states, 2 runs (90 to 93 atoms): 33 to 53 s each on 16 vCPUs (AMD EPYC).", "RPBE single point on a slab, with a search for lower electronic states, 2 runs (90 to 93 atoms): 44 to 46 s each on 16 vCPUs (AMD EPYC).", "rev-vdW-DF2 force constants of an adsorbate by finite differences in the DFT code (93 atoms): 1,767 s on 16 vCPUs (Intel Xeon)."]}